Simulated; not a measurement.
{"formula": "Sb2Se3", "space_group": "Pnma", "property": "a dopant's or impurity's charge states, levels and formation energy", "of": {"defect": "Re on Sb's site", "site": ["Sb", "4c", 0.3552, 0.25, 0.9615]}, "series": ["Guests on Sb's site in Sb2Se3 (Pnma)", "Re on Sb's site in different crystals"], "results": {"r²SCAN+rVV10": {"method": {"name": "r²SCAN+rVV10 supercell at one k-point, searched from several starting structures in PBEsol, corrected for its size, and set against HSE06's band edges", "program": "VASP 6.6.1 for the supercells and the alignment of the band edges, and our DFT code for the host's permittivities, gap in HSE06 and competing phases, with our own scripts for the search, the relaxations and the size correction", "known_error": "As it's run here, against 33 measured levels of 4d and 5d metals on a site (21 in Si or Ge), this method was 0.18 eV off on average, or 14% of the gap (35% at worst), and mostly too high, where guessing mid-gap is 26% off. Any that it didn't find in the gap (5) count as at its edge. That passed our mark. The tests of the method as it's run here weren't blind: the calculation, and our rules for which values count, were refined after results on those cases had been seen, though nothing was fitted to them. Formation energies were checked only for 8 interstitial 3d metals in Si, and were 0.43 eV (16%) from measured ones on average, and mostly too low.", "formation_energies": "They are VASP's, and aren't shifted to our DFT code's, since no repeat in that code gave one. Only one of the host's elements is set by our DFT code's formation energy of the host. VASP's PAW files here are lighter, and on 247 binary compounds such files' formation energies differed from our DFT code's by 2% on average, but by up to 0.6 eV an ion in oxides."}, "values": {"stable_charges": null, "transition_levels": null, "formation_energy_with_fermi_level_at_valence_band_top_eV": null, "formation_energy_with_fermi_level_in_mid_gap_eV": null}}, "HSE06": {"method": {"name": "HSE06 supercell at one k-point, with the atoms relaxed from where r²SCAN+rVV10 left them after a search in PBEsol, and corrected for its size", "program": "Our DFT code, after the semilocal runs in VASP 6.6.1, with our own scripts for the search, the relaxations and the size correction", "known_error": "As it's run here, against 33 measured levels of 4d and 5d metals on a site (21 in Si or Ge), this method was 0.12 eV off on average, or 10% of the gap (32% at worst), and mostly too high, where guessing mid-gap is 26% off. Any that it didn't find in the gap (6) count as at its edge. That passed our mark. The tests of the method as it's run here weren't blind: the calculation, and our rules for which values count, were refined after results on those cases had been seen, though nothing was fitted to them."}, "values": {"stable_charges": null, "transition_levels": null}}, "DD-RSH-CAM": {"method": {"name": "DD-RSH-CAM supercell at one k-point, with the atoms relaxed from where r²SCAN+rVV10 left them after a search in PBEsol, and corrected for its size", "program": "Our DFT code, after the semilocal runs in VASP 6.6.1, with our own scripts for the search, the relaxations and the size correction", "known_error": "As it's run here, against 31 measured levels of 4d and 5d metals on a site (21 in Si or Ge), this method was 0.17 eV off on average, or 13% of the gap (32% at worst), and mostly too high, where guessing mid-gap is 25% off. Any that it didn't find in the gap (6) count as at its edge. That passed our mark. It gave no value for 2 more. The tests of the method as it's run here weren't blind: the calculation, and our rules for which values count, were refined after results on those cases had been seen, though nothing was fitted to them."}, "values": {"stable_charges": null, "transition_levels": null}}}, "explaining_quantities": {"about": "These are for the first supercell, and the charges that came out stable, except those whose energy is only an estimate. Each functional relaxes from the last one's structure, and stops once it's predicted to gain under 8 meV more (16 in r²SCAN, after its first step), so distances may be a few hundredths of an Å off its own minimum, or still the last one's. One k-point can split bonds that should be equal, by as much as 6% for a soft centre in a narrow gap, and so a splitting of that size doesn't show a real distortion. A guest's move off its site may be false too. Orbitals are Kohn–Sham ones at the supercell's one k-point, which misses the band edges, and count from that functional's own valence-band top with no correction for the cell's charge, so they aren't transition levels. The nearest atoms needn't all be bonded.", "host_band_edges_on_r²SCAN+rVV10's_structure_with_the_mean_potentials_aligned": {"r²SCAN+rVV10": {"valence_band_top_eV": 0.0, "conduction_band_bottom_eV": 1.09}, "HSE06": {"valence_band_top_eV": -0.21, "conduction_band_bottom_eV": 1.21}}, "r²SCAN+rVV10": {"moments_and_shares": "within VASP's atomic spheres", "nearest_atoms_of_the_replaced_atom_Å": {"Se": [2.6, 2.8, 2.81, 2.99, 3.01]}, "by_charge": {"+4": {"is_settled": false, "nearest_atoms_Å": {"Se": [2.26, 2.42, 2.44, 2.52, 2.54]}, "largest_move_of_a_host_atom_Å": 0.51, "the_cell's_moment_μB": 0, "highest_filled_orbital": {"eV": 0.04, "percent_on_the_guest": 2}, "lowest_empty_orbital": {"eV": 0.2, "percent_on_the_guest": 42}}, "+3": {"is_settled": false, "nearest_atoms_Å": {"Se": [2.26, 2.44, 2.45, 2.54, 2.55]}, "guest_off_its_site_Å": 0.8, "the_cell's_moment_μB": 1, "moment_on_the_guest_μB": 0.73, "highest_filled_orbital": {"eV": 0.01, "percent_on_the_guest": 6}, "lowest_empty_orbital": {"eV": 0.45, "percent_on_the_guest": 44}}, "+1": {"is_settled": false, "nearest_atoms_Å": {"Se": [2.37, 2.54, 2.54, 2.56, 2.56]}, "guest_off_its_site_Å": 0.43, "largest_move_of_a_host_atom_Å": 0.43, "the_cell's_moment_μB": 3, "moment_on_the_guest_μB": 2.07, "highest_filled_orbital": {"percent_on_the_guest": 30}, "lowest_empty_orbital": {"eV": 1.03, "percent_on_the_guest": 55}}, "0": {"is_settled": false, "nearest_atoms_Å": {"Se": [2.39, 2.5, 2.54, 2.56, 2.57]}, "largest_move_of_a_host_atom_Å": 0.45, "the_cell's_moment_μB": 2, "moment_on_the_guest_μB": 1.53, "highest_filled_orbital": {"eV": 0.72, "percent_on_the_guest": 60}, "lowest_empty_orbital": {"eV": 1.17, "percent_on_the_guest": 44}}, "-1": {"is_settled": false, "nearest_atoms_Å": {"Se": [2.41, 2.49, 2.49, 2.57, 2.57]}, "largest_move_of_a_host_atom_Å": 0.44, "the_cell's_moment_μB": 1, "moment_on_the_guest_μB": 0.97, "highest_filled_orbital": {"eV": 0.83, "percent_on_the_guest": 57}, "lowest_empty_orbital": {"eV": 1.29, "percent_on_the_guest": 20}}}}, "HSE06": {"moments_and_shares": "Hirshfeld's and Voronoi's, in our DFT code", "nearest_atoms_of_the_replaced_atom_Å": {"Se": [2.58, 2.79, 2.8, 2.97, 2.99]}, "by_charge": {"+4": {"is_settled": false, "nearest_atoms_Å": {"Se": [2.23, 2.39, 2.41, 2.51, 2.52]}, "guest_off_its_site_Å": 0.76, "largest_move_of_a_host_atom_Å": 0.53, "the_cell's_moment_μB": 0, "highest_filled_orbital": {"eV": 0.08, "percent_on_the_guest": 1}, "lowest_empty_orbital": {"eV": 0.46, "percent_on_the_guest": 28}}, "+3": {"is_settled": false, "nearest_atoms_Å": {"Se": [2.23, 2.43, 2.43, 2.53, 2.53]}, "guest_off_its_site_Å": 0.83, "largest_move_of_a_host_atom_Å": 0.53, "the_cell's_moment_μB": 1, "highest_filled_orbital": {"eV": 0.03, "percent_on_the_guest": 1}, "lowest_empty_orbital": {"eV": 0.81, "percent_on_the_guest": 31}}, "+1": {"is_settled": false, "nearest_atoms_Å": {"Se": [2.37, 2.53, 2.53, 2.55, 2.56]}, "guest_off_its_site_Å": 0.42, "largest_move_of_a_host_atom_Å": 0.42, "the_cell's_moment_μB": 3, "moment_on_the_guest_μB": 2.05, "highest_filled_orbital": {"eV": 0.01, "percent_on_the_guest": 14}, "lowest_empty_orbital": {"eV": 1.48, "percent_on_the_guest": 30}}, "0": {"is_settled": false, "nearest_atoms_Å": {"Se": [2.4, 2.5, 2.55, 2.56, 2.57]}, "largest_move_of_a_host_atom_Å": 0.44, "the_cell's_moment_μB": 2, "moment_on_the_guest_μB": 1.5, "highest_filled_orbital": {"eV": 0.61, "percent_on_the_guest": 46}, "lowest_empty_orbital": {"eV": 1.66, "percent_on_the_guest": 14}}, "-1": {"is_settled": false, "nearest_atoms_Å": {"Se": [2.4, 2.49, 2.49, 2.55, 2.56]}, "largest_move_of_a_host_atom_Å": 0.45, "the_cell's_moment_μB": 1, "moment_on_the_guest_μB": 0.83, "highest_filled_orbital": {"eV": 0.89, "percent_on_the_guest": 44}, "lowest_empty_orbital": {"eV": 1.75, "percent_on_the_guest": 5}}}}, "DD-RSH-CAM": {"moments_and_shares": "Hirshfeld's and Voronoi's, in our DFT code", "nearest_atoms_of_the_replaced_atom_Å": {"Se": [2.58, 2.79, 2.8, 2.98, 3.0]}, "by_charge": {"+4": {"is_settled": false, "nearest_atoms_Å": {"Se": [2.24, 2.39, 2.42, 2.51, 2.52]}, "guest_off_its_site_Å": 0.75, "largest_move_of_a_host_atom_Å": 0.52, "the_cell's_moment_μB": 0, "highest_filled_orbital": {"percent_on_the_guest": 1}, "lowest_empty_orbital": {"eV": 0.46, "percent_on_the_guest": 27}}, "+3": {"is_settled": false, "nearest_atoms_Å": {"Se": [2.24, 2.43, 2.43, 2.53, 2.53]}, "guest_off_its_site_Å": 0.81, "largest_move_of_a_host_atom_Å": 0.53, "the_cell's_moment_μB": 1, "moment_on_the_guest_μB": 0.85, "highest_filled_orbital": {"eV": 0.01, "percent_on_the_guest": 1}, "lowest_empty_orbital": {"percent_on_the_guest": 27}}, "+1": {"is_settled": false, "nearest_atoms_Å": {"Se": [2.37, 2.54, 2.54, 2.56, 2.56]}, "the_cell's_moment_μB": 3, "moment_on_the_guest_μB": 2.15, "highest_filled_orbital": {"eV": -0.05, "percent_on_the_guest": 8}, "lowest_empty_orbital": {"eV": 1.45, "percent_on_the_guest": 26}}, "0": {"is_settled": false, "nearest_atoms_Å": {"Se": [2.4, 2.51, 2.55, 2.56, 2.57]}, "largest_move_of_a_host_atom_Å": 0.44, "the_cell's_moment_μB": 2, "moment_on_the_guest_μB": 1.57, "highest_filled_orbital": {"eV": 0.59, "percent_on_the_guest": 45}, "lowest_empty_orbital": {"eV": 1.6, "percent_on_the_guest": 11}}, "-1": {"is_settled": false, "nearest_atoms_Å": {"Se": [2.4, 2.49, 2.49, 2.56, 2.56]}, "largest_move_of_a_host_atom_Å": 0.44, "the_cell's_moment_μB": 1, "moment_on_the_guest_μB": 0.93, "highest_filled_orbital": {"eV": 0.86, "percent_on_the_guest": 42}, "lowest_empty_orbital": {"eV": 1.67, "percent_on_the_guest": 4}}}}}, "structure": {"host": {"relaxed_in": "r²SCAN+rVV10", "relaxed_by": "our DFT code", "cell": {"a": 12.011, "b": 3.989, "c": 11.609}, "sites": [["Sb", "4c", 0.0304, 0.25, 0.171], ["Sb", "4c", 0.3552, 0.25, 0.9615], ["Se", "4c", 0.0531, 0.25, 0.6286], ["Se", "4c", 0.2104, 0.25, 0.3061], ["Se", "4c", 0.3721, 0.25, 0.5542]], "starting_structure": "a measured one from the Crystallography Open Database"}, "defect_in_r²SCAN+rVV10": {"supercell_vectors_Å": [[0.0, 0.0, -11.609], [0.0, -11.966, 0.0], [-12.011, 0.0, 0.0]], "the_16_nearest_atoms_from_the_guest_by_charge_Å": {"+4, not settled": [["Se", 1.97, -0.03, -1.11], ["Se", -1.15, 1.66, -1.32], ["Se", -1.16, -1.71, -1.28], ["Se", 0.38, 1.72, 1.81], ["Se", 0.39, -1.71, 1.84], ["Sb", 3.03, 2.08, 1.19], ["Sb", 3.03, -2.08, 1.23], ["Sb", 0.85, 1.93, -3.37], ["Sb", 0.81, -1.97, -3.37], ["Sb", -0.56, 3.99, 0.24], ["Sb", -0.57, -3.99, 0.27], ["Se", -3.34, 1.97, 1.32], ["Se", -3.37, -2.03, 1.32], ["Se", 1.81, -4.02, -0.78], ["Se", 1.84, 4.01, -0.8], ["Se", -0.56, -0.01, -4.5]], "+3, not settled": [["Se", 1.95, -0.01, -1.14], ["Se", -1.2, 1.68, -1.3], ["Se", -1.23, -1.69, -1.27], ["Se", 0.33, 1.73, 1.84], ["Se", 0.33, -1.7, 1.87], ["Sb", 2.95, -2.07, 1.24], ["Sb", 2.95, 2.09, 1.21], ["Sb", 0.78, 1.95, -3.38], ["Sb", 0.75, -1.97, -3.38], ["Sb", -0.69, -3.95, 0.29], ["Sb", -0.67, 3.96, 0.28], ["Se", -3.4, 1.98, 1.33], ["Se", -3.44, -2.03, 1.34], ["Se", 1.71, -4.02, -0.75], ["Se", 1.74, 4.03, -0.76], ["Se", -0.6, -0.01, -4.52]], "+1, not settled": [["Se", 2.12, -0.02, -1.05], ["Se", -1.02, -1.76, -1.51], ["Se", -1.03, 1.74, -1.54], ["Se", 0.65, 1.77, 1.73], ["Se", 0.63, -1.78, 1.73], ["Se", -3.08, 1.85, 1.17], ["Sb", 3.18, -2.0, 0.96], ["Sb", 3.19, 2.02, 0.93], ["Se", -3.12, -2.13, 1.18], ["Sb", -0.39, 3.94, 0.1], ["Sb", -0.39, -3.96, 0.1], ["Sb", 1.04, 1.94, -3.33], ["Sb", 1.03, -2.01, -3.34], ["Se", 2.0, 4.01, -0.96], ["Se", 2.0, -4.03, -0.96], ["Se", -2.17, -0.1, 4.11]], "0, not settled": [["Se", 2.15, -0.03, -1.05], ["Se", 0.78, -1.73, 1.62], ["Se", -0.97, -1.74, -1.57], ["Se", -0.95, 1.75, -1.62], ["Se", 0.71, 1.81, 1.69], ["Se", -2.99, 1.89, 1.08], ["Se", -3.04, -2.08, 1.1], ["Sb", 3.23, 1.99, 0.84], ["Sb", -0.27, -3.9, 0.05], ["Sb", -0.32, 3.94, 0.0], ["Sb", 3.37, -1.94, 0.75], ["Sb", 1.11, 1.97, -3.33], ["Sb", 1.1, -1.97, -3.38], ["Se", -2.06, -0.06, 4.02], ["Sb", 1.8, 0.01, 4.25], ["Se", 2.09, -4.0, -1.06]], "-1, not settled": [["Se", 2.17, -0.02, -1.05], ["Se", 0.82, 1.77, 1.55], ["Se", 0.82, -1.75, 1.56], ["Se", -0.91, 1.73, -1.67], ["Se", -0.9, -1.76, -1.65], ["Se", -2.96, 1.83, 0.97], ["Se", -3.0, -2.13, 1.0], ["Sb", -0.22, 3.89, -0.06], ["Sb", -0.23, -3.91, -0.04], ["Sb", 3.45, 1.92, 0.66], ["Sb", 3.44, -1.96, 0.65], ["Sb", 1.13, 1.93, -3.41], ["Sb", 1.15, -2.01, -3.42], ["Se", -2.01, -0.11, 3.9], ["Sb", 1.88, 0.0, 4.13], ["Se", 2.14, 3.99, -1.18]]}}}, "notes": {"on all the methods": ["Charges from +4 to −2 were calculated, in a supercell of 60 atoms whose images lie 11.6 Å apart. There, at one mean-value k-point, away from Γ, VASP relaxed 94 defect structures with PBEsol, and then, with r²SCAN+rVV10, the best at each charge that the defect held. A relaxation stops, often at its first step in the second functional, once it is predicted to gain under 4 meV more in the first or 8 meV in the second (16 after its first step), and that gain is counted. One that runs out of steps may have up to 50 meV left. The size correction (after Kumagai and Oba) uses a static permittivity of 13 to 109 by axis. Each of two sites of Sb had its own search through the charges. The numbers here are for the site Sb2, on which the defect costs least in PBEsol at a charge of +4.", "The levels on the other site are only for information, and are from r²SCAN+rVV10's energies, counted from HSE06's valence-band top.", "Only the nearest neighbours are listed, so longer bonds may be left out.", "An element's sites are numbered in the order in which the structure lists them.", "Every value leaves out spin–orbit coupling, which in r²SCAN+rVV10 narrows the host's gap by 0.09 eV (8%). It is strong in the 5d shell of Re, so any level or spin that involves that shell is less sure.", "The host was relaxed with its symmetry kept. On a coarser k-mesh that both codes took, VASP's gap with the supercell's PAW files differs from our DFT code's in HSE06 by −0.030 eV (−2.1%), and in DD-RSH-CAM by −0.054 eV (−4.0%). The conduction-band bottom is set by our DFT code's gap, so depths below it from VASP's cells would change by as much against VASP's own.", "DD-RSH-CAM's share of exact exchange comes from the electronic permittivity in r²SCAN, and wasn't made self-consistent. Fitted to the screening in the random-phase approximation on r²SCAN's bands, its inverse range is 1.19 Å⁻¹.", "The search can miss a lower structure. In the quickest 59 settled defects of a random sample, twelve further random starting structures at each charge that they held lowered the least energy at some Fermi level by over 0.1 eV in 8, in r²SCAN's first supercell, and by up to 1.3 eV (26% of that gap). This record's search had no such random structures.", "These energies are the first supercell's alone, at one k-point. ", "To scale any error here, 0.1 eV is 7.1% of this crystal's gap in HSE06. The tests and other runs of ours that the methods' notes cite mostly used earlier builds of the programs."], "on r²SCAN+rVV10": ["The band edges are HSE06's, by our DFT code, 1.4 eV apart, with the top placed by VASP. Aligned by the mean electrostatic potential, HSE06's valence-band top lies 0.21 eV below r²SCAN+rVV10's, and its conduction-band bottom 0.12 eV above r²SCAN+rVV10's, whose gap is 1.09 eV with the supercell's settings. Unless it is said below, a deep level stays put while those edges move, so its depth changes by that edge's shift.", "The defect's levels aren't settled, since at a charge of +2 and −2 a rearrangement reached the far half of the cell. Started from the same rearrangement, the perfect supercell gains nothing that matters in PBEsol, so the rearrangement is the defect's own, and reaches too far for this cell.", "The study goes on without counting those runs of the defect, so none of the numbers below is settled. As the Fermi level rises through the gap, the defect's charge goes from +4 to +3, then +1, then 0, then −1. (+4/+3) lies 0.31 eV above the valence-band top and 1.10 eV below the conduction-band bottom. (+3/+1) lies 0.41 eV above the valence-band top and 1.01 eV below the conduction-band bottom.", "At a charge of +4, it has 5 Se at 2.26 to 2.54 Å, where Sb had 5 Se at 2.60 to 2.99 Å, and lies 0.7 Å off the site. At a charge of +3, with one unpaired electron and 71% of the atoms' spin on one Re, it has 5 Se at 2.26 to 2.55 Å, where Sb had 5 Se at 2.60 to 2.99 Å, and lies 0.8 Å off the site. At a charge of +1, with three unpaired electrons and 81% of the atoms' spin on one Re, it has 5 Se at 2.37 to 2.56 Å, where Sb had 5 Se at 2.60 to 2.99 Å, and lies 0.4 Å off the site. At a charge of 0, with two unpaired electrons and 82% of the atoms' spin on one Re, it has 5 Se at 2.39 to 2.57 Å, where Sb had 5 Se at 2.60 to 2.99 Å, and lies 0.3 Å off the site. At a charge of −1, with one unpaired electron and 79% of the atoms' spin on one Re, it has 5 Se at 2.41 to 2.57 Å, where Sb had 5 Se at 2.60 to 2.99 Å, and lies 0.3 Å off the site.", "Formation energy, not settled: 1.77 eV with the Fermi level in mid-gap (−0.06 eV at the valence-band top and 1.94 eV at the conduction-band bottom), with chemical potentials of zero.", "At a charge of +3 the defect can capture an electron from the conduction-band bottom, which frees 0.97 eV. Its luminescence isn't settled, since its levels aren't, so these numbers are only for information. The atoms then move, by 6.2 amu^½ Å in mass-weighted distance, and give 0.26 eV to phonons, so the emission peaks at 0.71 eV. Of that relaxation, 0.06 eV is the correction for the cell's size, mostly for the ions' polarisation beyond it. The motion and its forces are only those within the cell. By the forces that set off that motion, the phonons' mean energy is 15 meV, and so the Huang–Rhys factor is 18. That makes the band 0.15 eV wide at half its height in the cold, and 0.28 eV at 300 K. The two states' parabolas cross 0.47 eV up, which is the classical barrier to capture without light. Any error in HSE06's gap passes into these energies. This capture is at the level (+3/+2), 0.44 eV above the valence-band top and 0.97 eV below the conduction-band bottom. That isn't among the levels above, since the state at a charge of +2 misses being stable by 0.03 eV where it comes nearest. In that state, with two unpaired electrons and 80% of the atoms' spin on one Re, it has 5 Se at 2.31 to 2.56 Å, where Sb had 5 Se at 2.60 to 2.99 Å, and lies 0.6 Å off the site.", "At a charge of +2 and −2 at least one starting structure didn't settle, or moved atoms too far out for this cell, and is left out. Where Re has a partly filled d or f shell, its levels are less sure, since r²SCAN misplaces such a shell.", "These further numbers aren't settled. States at a charge of +2 and −2 aren't counted, since a rearrangement reached the far half of the cell. If they are counted, then by r²SCAN+rVV10's own states, at +4, +3, +2, +1, 0, −1 and −2, (−1/−2) lies 0.13 eV below the conduction-band bottom, and the uncounted state at a charge of +2 misses being stable by 0.18 eV.", "The formation energies count from the elements at 0 K, and not from a real growth, since a compound that limits that is held out so that predictions can be checked on it. So they don't tell how readily the defect forms, and may be below zero."], "on HSE06": ["The defect's levels aren't settled, since at a charge of +2 and −2 a rearrangement reached the far half of the cell. Started from the same rearrangement, the perfect supercell gains nothing that matters in PBEsol, so the rearrangement is the defect's own, and reaches too far for this cell. The study goes on without counting those runs of the defect, so none of the numbers below is settled.", "Our DFT code then relaxed the perfect cell and nine of the defect's structures in HSE06, on the same lattice but without dispersion forces. The perfect cell's atoms moved by up to 0.03 Å, which gained 0.14 eV, and the defect's structures were given the same moves beforehand. The valence-band top and the gap of 1.44 eV are HSE06's by our DFT code for the crystal's own cell, whose atoms were relaxed likewise, but on a k-mesh and with its symmetry kept. That widened the gap by 0.03 eV.", "At each structure's end our DFT code searched for a lower electronic state, with the net spin free. The atoms were held in that search, so it can miss a state that is lower only once they have moved. For the states that count it found none more than 0.03 eV lower.", "As the Fermi level rises through the gap, the defect's charge goes from +4 to +3, then +1, then 0, then −1. (+4/+3) lies 0.14 eV above the valence-band top and 1.30 eV below the conduction-band bottom. (+3/+1) lies 0.29 eV above the valence-band top and 1.15 eV below the conduction-band bottom. It takes more than one electron at once, but there the charge +2 lies 0.04 eV higher, so near that a negative U isn't shown. (+1/0) lies 1.05 eV above the valence-band top and 0.39 eV below the conduction-band bottom. (0/−1) lies 1.35 eV above the valence-band top and 0.10 eV below the conduction-band bottom.", "At a charge of +4, it has 5 Se at 2.23 to 2.52 Å, where Sb had 5 Se at 2.57 to 2.98 Å, and lies 0.8 Å off the site. At a charge of +3, with one unpaired electron and 58% of the atoms' spin on one Re, it has 5 Se at 2.23 to 2.53 Å, where Sb had 5 Se at 2.57 to 2.98 Å, and lies 0.8 Å off the site. At a charge of +1, with three unpaired electrons and 69% of the atoms' spin on one Re, it has 5 Se at 2.37 to 2.56 Å, where Sb had 5 Se at 2.57 to 2.98 Å, and lies 0.4 Å off the site. At a charge of 0, with two unpaired electrons and 73% of the atoms' spin on one Re, it has 5 Se at 2.40 to 2.57 Å, where Sb had 5 Se at 2.57 to 2.98 Å, and lies 0.3 Å off the site. At a charge of −1, with one unpaired electron and 69% of the atoms' spin on one Re, it has 5 Se at 2.40 to 2.56 Å, where Sb had 5 Se at 2.57 to 2.98 Å, and lies 0.3 Å off the site.", "The defect's own relaxation in HSE06 gained 0.03 eV at +4, 0.04 eV at +3, 0.02 eV at +2, 0.02 eV at +1, 0.04 eV at 0, 0.05 eV at −1 and 0.06 eV at −2.", "At a charge of 0 the defect can capture a hole from the valence-band top, which frees 1.05 eV. Its luminescence isn't settled, since its levels aren't, so these numbers are only for information. The atoms then move, by 4.1 amu^½ Å in mass-weighted distance, and give 0.24 eV to phonons, so the emission peaks at 0.81 eV. Of that relaxation, 0.10 eV is the correction for the cell's size, mostly for the ions' polarisation beyond it. The motion and its forces are only those within the cell. By the forces that set off that motion, the phonons' mean energy is 15 meV, and so the Huang–Rhys factor is 17. That makes the band 0.14 eV wide at half its height in the cold, and 0.27 eV at 300 K. The two states' parabolas cross 0.68 eV up, which is the classical barrier to capture without light. Any error in HSE06's gap passes into these energies.", "At a charge of +2 and −2 at least one starting structure didn't settle, or moved atoms too far out for this cell, and is left out. Where Re has a partly filled d or f shell, its levels are less sure, since its starting structures and spins come from semilocal functionals, and a hybrid too can misplace such a shell. That near the valence-band top, and at so high a charge, (+4/+3) and (+3/+1) may not lie in the gap at all, given the error of the correction for the cell's size.", "These further numbers aren't settled. States at a charge of +2 and −2 aren't counted, since a rearrangement reached the far half of the cell before the hybrid's own relaxation. If they are counted, then by HSE06's own states, at +4, +3, +2, +1, 0, −1 and −2, (0/−2) lies 0.10 eV below the conduction-band bottom, and the uncounted state at a charge of +2 misses being stable by 0.01 eV."], "on DD-RSH-CAM": ["The defect's levels aren't settled, since at a charge of +2 and −2 a rearrangement reached the far half of the cell. Started from the same rearrangement, the perfect supercell gains nothing that matters in PBEsol, so the rearrangement is the defect's own, and reaches too far for this cell. The study goes on without counting those runs of the defect, so none of the numbers below is settled.", "Our DFT code then relaxed the perfect cell and nine of the defect's structures in DD-RSH-CAM, on the same lattice but without dispersion forces. The perfect cell's atoms moved by up to 0.03 Å, which gained 0.07 eV, and the defect's structures were given the same moves beforehand. That widened the gap by 0.02 eV. DD-RSH-CAM's share of exact exchange falls from 100% at short range to 7% at long range, which is the inverse of the crystal's electronic permittivity, and is half way between at 0.4 Å.", "At each structure's end our DFT code searched for a lower electronic state, with the net spin free. The atoms were held in that search, so it can miss a state that is lower only once they have moved. At a charge of −2 it found a state 0.05 eV lower, with a net moment of 0.0 μB, which isn't counted, since a carrier is in a band or a wide orbital there, which gains too much by exchange with itself in so small a cell.", "As the Fermi level rises through the gap, the defect's charge goes from +4 to +3, then +1, then 0, then −1. (+4/+3) lies 0.11 eV above the valence-band top and 1.26 eV below the conduction-band bottom. (+3/+1) lies 0.18 eV above the valence-band top and 1.19 eV below the conduction-band bottom.", "That puts (+4/+3) 1.10 eV, (+3/+1) 1.01 eV, (+1/0) 0.35 eV and (0/−1) 0.19 eV below HSE06's conduction-band bottom.", "At a charge of +4, it has 5 Se at 2.24 to 2.52 Å, where Sb had 5 Se at 2.57 to 2.98 Å, and lies 0.8 Å off the site. At a charge of +3, with one unpaired electron and 63% of the atoms' spin on one Re, it has 5 Se at 2.24 to 2.53 Å, where Sb had 5 Se at 2.57 to 2.98 Å, and lies 0.8 Å off the site. At a charge of +1, with three unpaired electrons and 72% of the atoms' spin on one Re, it has 5 Se at 2.37 to 2.56 Å, where Sb had 5 Se at 2.57 to 2.98 Å, and lies 0.4 Å off the site. At a charge of 0, with two unpaired electrons and 76% of the atoms' spin on one Re, it has 5 Se at 2.40 to 2.57 Å, where Sb had 5 Se at 2.57 to 2.98 Å, and lies 0.3 Å off the site. At a charge of −1, with one unpaired electron and 70% of the atoms' spin on one Re, it has 5 Se at 2.40 to 2.56 Å, where Sb had 5 Se at 2.57 to 2.98 Å, and lies 0.3 Å off the site.", "The defect's own relaxation in DD-RSH-CAM gained 0.02 eV at +4, 0.02 eV at +3, 0.02 eV at +2, 0.02 eV at +1, 0.04 eV at 0, 0.04 eV at −1 and 0.05 eV at −2.", "At a charge of 0 the defect can capture a hole from the valence-band top, which frees 1.04 eV. Its luminescence isn't settled, since its levels aren't, so these numbers are only for information. The atoms then move, by 4.0 amu^½ Å in mass-weighted distance, and give 0.23 eV to phonons, so the emission peaks at 0.82 eV. Of that relaxation, 0.10 eV is the correction for the cell's size, mostly for the ions' polarisation beyond it. The motion and its forces are only those within the cell. By the forces that set off that motion, the phonons' mean energy is 14 meV, and so the Huang–Rhys factor is 16. That makes the band 0.13 eV wide at half its height in the cold, and 0.26 eV at 300 K. The two states' parabolas cross 0.74 eV up, which is the classical barrier to capture without light. Any error in DD-RSH-CAM's gap passes into these energies.", "At a charge of +2 and −2 at least one starting structure didn't settle, or moved atoms too far out for this cell, and is left out. Where Re has a partly filled d or f shell, its levels are less sure, since its starting structures and spins come from semilocal functionals, and a hybrid too can misplace such a shell. That near the valence-band top, and at so high a charge, (+4/+3) and (+3/+1) may not lie in the gap at all, given the error of the correction for the cell's size.", "These further numbers aren't settled. States at a charge of +2 and −2 aren't counted, since a rearrangement reached the far half of the cell before the hybrid's own relaxation. If they are counted, then by DD-RSH-CAM's own states, at +4, +3, +2, +1, 0, −1 and −2, (+4/+2) lies 0.10 eV above the valence-band top, (+2/+1) lies 0.27 eV above the valence-band top and the uncounted state at a charge of −2 misses being stable by 0.02 eV. The energy of so spread a hole depends on the cell. At its one k-point, the perfect crystal's highest filled level lies 0.12 eV below the valence-band top, and the hole gains up to 0.11 eV by exchange with itself."]}, "run_times": ["HSE06 single point, with a search for lower states, in our DFT code, 2 runs (60 atoms): 1,031 to 1,526 s each on 8 vCPUs (Intel Xeon).", "HSE06 relaxation, with a search for lower states, in our DFT code, 10 runs (60 atoms): 582 to 3,633 s each on 8 vCPUs (AMD EPYC, Intel Xeon).", "HSE06 band edges of the host in our DFT code, 2 runs (20 atoms): 35 to 47 s each on 16 vCPUs (AMD EPYC).", "HSE06 relaxation of the host's own cell in our DFT code (20 atoms): 90 s on 8 vCPUs (AMD EPYC).", "DD-RSH-CAM single point, with a search for lower states, in our DFT code, 2 runs (60 atoms): 685 to 1,238 s each on 8 vCPUs (AMD EPYC, Intel Xeon).", "DD-RSH-CAM relaxation, with a search for lower states, in our DFT code, 10 runs (60 atoms): 625 to 4,947 s each on 8 vCPUs (AMD EPYC, Intel Xeon).", "DD-RSH-CAM band edges of the host in our DFT code, 2 runs (20 atoms): 53 to 59 s each on 16 vCPUs (AMD EPYC).", "DD-RSH-CAM relaxation of the host's own cell in our DFT code (20 atoms): 147 s on 8 vCPUs (AMD EPYC)."]}